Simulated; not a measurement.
{"formula": "BaSrCdSbP", "space_group": "Cmc2_1", "property": "band gap", "method": {"name": "HSE06, without phonons or spin–orbit coupling, but for the values that name the coupling", "program": "dft", "known_error": "In our tests on 150 semiconductors to which it gave 1 to 4 eV, HSE06 missed the measured gap by 0.3 eV on average, and was up to about 1 eV too narrow in ionic ones."}, "notes": ["The change that spin–orbit coupling makes to the gap is from HSE06 made self-consistent with it.", "In our tests on 16 gaps under 4 eV, HSE06 with the coupling was 0.2 eV narrower than measured on average, and it can be 1 eV narrower in an ionic crystal."], "values": {"band_gap_eV": 1.02, "gap_type": "direct", "valence_top_at": "Γ", "conduction_bottom_at": "Γ", "least_direct_gap_eV": 1.02, "band_gap_with_spin_orbit_eV": 0.96, "least_direct_gap_with_spin_orbit_eV": 0.96}, "structure": {"cell": {"a": 4.592, "b": 17.256, "c": 7.998}, "sites": [["Ba", "4a", 0, 0.2209, 0], ["Sr", "4a", 0, 0.034, 0.3765], ["Cd", "4a", 0, 0.4073, 0.2124], ["Sb", "4a", 0, 0.4291, 0.5847], ["P", "4a", 0, 0.1621, 0.6253]], "relaxed_in": "r²SCAN+rVV10", "starting_structure": "a calculated one from the Open Quantum Materials Database"}, "ground_state": {"method": "r²SCAN+rVV10", "program": "dft", "energy_above_hull_meV_per_atom": 6, "band_gap_eV": 0.74, "band_gap_with_spin_orbit_eV": 0.7, "magnetic_order": "none"}, "run_times": {"this_property": ["HSE06 single point with band energies (10 atoms, 48 k-points, bands at 1 k-point): 30 s on 16 vCPUs (Intel Xeon).", "HSE06 single point (10 atoms, 36 k-points): 30 s on 16 vCPUs (Intel Xeon).", "HSE06+SOC single point (10 atoms, 36 k-points): 3.1 min on 16 vCPUs (Intel Xeon).", "Together these used 66 vCPU-minutes."]}}